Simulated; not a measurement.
{"formula": "C6H7IO3", "space_group": "P2_1", "property": "band gap", "method": {"name": "HSE06, without phonons or spin–orbit coupling, but for the values that name the coupling", "program": "dft", "known_error": ""}, "notes": ["The change that spin–orbit coupling makes to the gap is from HSE06 made self-consistent with it.", "Coordinates of k are in the reciprocal axes of the conventional cell."], "structure": {"cell": {"a": 6.2, "b": 7.218, "c": 8.13, "beta": 100.29}, "sites": [["C", "2a", 0.0046, 0, 0.2349], ["C", "2a", 0.1018, 0.9335, 0.4116], ["C", "2a", 0.1705, 0.9791, 0.1189], ["C", "2a", 0.3184, 0.0297, 0.4706], ["C", "2a", 0.3894, 0.0641, 0.1869], ["C", "2a", 0.4529, 0.0824, 0.3665], ["H", "2a", 0.0266, 0.3654, 0.3957], ["H", "2a", 0.1066, 0.0366, -0.0044], ["H", "2a", 0.1375, 0.7845, 0.4019], ["H", "2a", 0.1392, 0.4142, 0.8102], ["H", "2a", 0.2194, 0.6904, 0.8109], ["H", "2a", 0.2004, 0.8312, 0.1003], ["H", "2a", 0.3858, 0.6381, 0.5874], ["O", "2a", 0.0528, 0.4596, 0.4836], ["O", "2a", 0.0629, 0.6883, 0.7611], ["O", "2a", 0.4853, 0.6153, 0.907], ["I", "2a", 0.4129, 0.0702, 0.7276]], "relaxed_in": "r²SCAN+rVV10", "starting_structure": "a measured one from the Crystallography Open Database"}, "values": {"band_gap_eV": 3.58, "gap_type": "direct", "valence_top_at": "zone-boundary point k = (0.5, 0, −0.5)", "conduction_bottom_at": "zone-boundary point k = (0.5, 0, −0.5)", "least_direct_gap_eV": 3.58, "band_gap_with_spin_orbit_eV": 3.51, "least_direct_gap_with_spin_orbit_eV": 3.51}, "ground_state": {"method": "r²SCAN+rVV10", "program": "dft", "energy_above_hull_meV_per_atom": 261, "band_gap_eV": 2.78, "band_gap_with_spin_orbit_eV": 2.72, "magnetic_order": "none"}, "notes_on_the_results": {"notes": ["The remaining notes are on the crystal's structure and ground state.", "Its volume ends 8% smaller than in the measured structure from which it began. The calculation leaves out thermal and zero-point expansion."]}, "run_times": {"this_property": ["HSE06 single point with band energies, 2 runs (34 atoms): 24 s (12 k-points, bands at 1 k-point) and 55 s (30 k-points, bands at 8 k-points) on 16 vCPUs (Intel Xeon).", "HSE06+SOC single point with band energies (34 atoms, 12 k-points, bands at 1 k-point): 93 s on 16 vCPUs (AMD EPYC).", "Together these used 46 vCPU-minutes."]}}